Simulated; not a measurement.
{"material": "amorphous HfO₂ on Ge", "family": "amorphous oxides melted in DFT on cubic channels", "design": {"channel": "Ge", "host": "Hf", "guest": null, "share": 0.4, "nitrogen": 0}, "what": "one periodic stack of amorphous HfO₂ and Ge(001), with two interfaces", "formula": "Hf41Ge88O98", "method": "A stack is periodic, with two abrupt interfaces on Ge(001), and has no native oxide, interlayer, hydrogen or fixed charge. The insulator has just enough extra anions to take the electrons of the faces' cut bonds. The insulator was first melted and quenched between the faces by the learned potential PET-MAD. It was melted again by Langevin dynamics in r²SCAN (420 eV, Γ point, steps of 3 fs, every mass set to 25 u), for 3.6 ps at 4500 K, and cooled over 8.1 ps. The channel was held as the potential had left it, and its outer three planes were freed below 1100 K. Then r²SCAN relaxed it for up to about eight steps at one k-point, with the channel's inner planes held, and lined up the two sides by the potentials at their atoms. The insulator's edges are medians over 6 cells of the glass alone, which PET-MAD quenched and r²SCAN relaxed. They are from PBE0 with 1/ε∞ of exact exchange, in one snapshot of PET-MAD's zero-point and 300 K vibrations. The channel's edges are HSE06's at r²SCAN's lattice, with the valence edge raised as spin–orbit coupling raises r²SCAN's. The code is our DFT code, but for the channel's lattice and spin–orbit shift and the glass's ε∞, which are VASP's.", "check_against_measurements": {"summary": "This method failed its check, on eight pairs whose measured values were already known, all by internal photoemission in one group. The insulator's conduction edge over the channel's valence edge was 0.46 eV off about its mean miss (root mean square), where 0.35 was asked. The same stacks gave about 0.6 without the DFT melt, and one value for every pair would give 0.22. The edge lay 0.4 eV too low on silicon, on average, with ZrO₂'s 0.9 eV too low, and 0.4 eV too high on Ge and GaAs. Barriers for holes weren't scored. The channel's gap, which the barrier for electrons subtracts, is unchecked, as are the density, the permittivity and the bonds.", "properties": {}}, "caveats": ["The channel's faces keep much of the shape that the potential gave them. In trials, about three quarters of silicon's bonds to the insulator outlasted the DFT melt, and a third of Ge's and GaAs's. A silica-rich glass may melt only in part, as half or more of a silica layer's bonds outlasted it too.", "A stack has a gap if r²SCAN gives it over 0.3 eV at its one k-point. The others are averaged in, and the mean is unsound if they are the majority.", "By our own rule, a cell is partly crystallised if its cations' strongest Bragg peak is over half a perfect crystal's. Glassy ones have 0.15 to 0.4 of it, and some lie between.", "The hybrid's gaps of these glasses can miss those of real films by about 2 eV either way. Silica's is 9.9 eV against a measured 8.9 (Afanas'ev and Stesmans, 2000)."], "against_photoemission": "In this design's mean, the insulator's conduction edge over the channel's valence edge is 0.55 eV above one group's measured value, and the barrier for holes is within 0.1 eV of what follows from that group's gap of the insulator. Without the DFT melt, the insulator's conduction edge over the channel's valence edge is 0.64 eV above one group's measured value, and the barrier for holes is within 0.1 eV of what follows from that group's gap of the insulator.", "this_stack": {"electron_barrier_ev": 2.862, "hole_barrier_ev": 2.751, "r2scan_gap_at_one_k_point_ev": 0.147}, "mean_of_all_stacks": {"electron_barrier_ev": 2.605, "hole_barrier_ev": 3.009, "percent_with_a_gap": 80.0}, "partly_crystallised": false, "strongest_bragg_peak_of_the_cations": 0.195, "mean_atom_of_the_channel_faces": {"bonds_to_insulator_anions": 2.0, "bonds_to_insulator_cations": 0.0, "bonds_along_the_face": 0.0, "share_with_under_four_bonds": 0.125}, "largest_force_left_ev_angstrom": 0.157, "without_the_dft_melt": {"electron_barrier_ev": 2.365, "hole_barrier_ev": 3.25}, "share_of_face_bonds_that_outlasted_the_dft_melt": 0.34, "share_of_insulator_bonds_that_outlasted_it": 0.1, "oxygen_oxygen_bonds": 0, "structure_from_learned_potential": {"lattice_angstrom": [[11.361, 0.0, 0.0], [0.0, 11.361, 0.0], [0.0, 0.0, 31.883]], "sites_fractional": [["Ge", 0.0196, 0.0336, 0.4457], ["Ge", 0.2369, 0.229, 0.4446], ["Ge", 0.0144, 0.471, 0.4527], ["Ge", 0.2633, 0.7883, 0.4539], ["Ge", 0.4913, 0.9769, 0.4459], ["Ge", 0.7922, 0.2786, 0.4449], ["Ge", 0.5074, 0.5375, 0.4527], ["Ge", 0.7226, 0.7392, 0.449], ["Ge", 0.1316, 0.3708, 0.3993], ["Ge", 0.383, 0.1231, 0.4028], ["Ge", 0.1247, 0.8827, 0.4044], ["Ge", 0.3685, 0.6389, 0.4054], ["Ge", 0.6267, 0.3862, 0.4091], ["Ge", 0.8838, 0.1362, 0.3973], ["Ge", 0.6246, 0.8691, 0.3985], ["Ge", 0.8845, 0.6243, 0.4114], ["Ge", 0.0061, 0.2549, 0.3535], ["Ge", 0.2527, 0.0016, 0.3578], ["Ge", 0.0001, 0.7502, 0.361], ["Ge", 0.2539, 0.5053, 0.3586], ["Ge", 0.5066, 0.2559, 0.3603], ["Ge", 0.752, 0.0027, 0.3574], ["Ge", 0.4954, 0.7489, 0.356], ["Ge", 0.7545, 0.5053, 0.3611], ["Ge", 0.125, 0.125, 0.3118], ["Ge", 0.375, 0.375, 0.3118], ["Ge", 0.125, 0.625, 0.3118], ["Ge", 0.375, 0.875, 0.3118], ["Ge", 0.625, 0.125, 0.3118], ["Ge", 0.875, 0.375, 0.3118], ["Ge", 0.625, 0.625, 0.3118], ["Ge", 0.875, 0.875, 0.3118], ["Ge", 0.0, 0.0, 0.2672], ["Ge", 0.25, 0.25, 0.2672], ["Ge", 0.0, 0.5, 0.2672], ["Ge", 0.25, 0.75, 0.2672], ["Ge", 0.5, 0.0, 0.2672], ["Ge", 0.75, 0.25, 0.2672], ["Ge", 0.5, 0.5, 0.2672], ["Ge", 0.75, 0.75, 0.2672], ["Ge", 0.125, 0.375, 0.2227], ["Ge", 0.375, 0.125, 0.2227], ["Ge", 0.125, 0.875, 0.2227], ["Ge", 0.375, 0.625, 0.2227], ["Ge", 0.625, 0.375, 0.2227], ["Ge", 0.875, 0.125, 0.2227], ["Ge", 0.625, 0.875, 0.2227], ["Ge", 0.875, 0.625, 0.2227], ["Ge", 0.0, 0.25, 0.1782], ["Ge", 0.25, 0.0, 0.1782], ["Ge", 0.0, 0.75, 0.1782], ["Ge", 0.25, 0.5, 0.1782], ["Ge", 0.5, 0.25, 0.1782], ["Ge", 0.75, 0.0, 0.1782], ["Ge", 0.5, 0.75, 0.1782], ["Ge", 0.75, 0.5, 0.1782], ["Ge", 0.125, 0.125, 0.1336], ["Ge", 0.375, 0.375, 0.1336], ["Ge", 0.125, 0.625, 0.1336], ["Ge", 0.375, 0.875, 0.1336], ["Ge", 0.625, 0.125, 0.1336], ["Ge", 0.875, 0.375, 0.1336], ["Ge", 0.625, 0.625, 0.1336], ["Ge", 0.875, 0.875, 0.1336], ["Ge", 0.9948, 0.0048, 0.0876], ["Ge", 0.2578, 0.2371, 0.0884], ["Ge", 0.0012, 0.4985, 0.0914], ["Ge", 0.2515, 0.7461, 0.0886], ["Ge", 0.5029, 0.9975, 0.087], ["Ge", 0.7503, 0.2421, 0.0851], ["Ge", 0.5063, 0.4946, 0.0868], ["Ge", 0.7495, 0.7455, 0.0884], ["Ge", 0.1126, 0.356, 0.0519], ["Ge", 0.3795, 0.113, 0.038], ["Ge", 0.1182, 0.8715, 0.0479], ["Ge", 0.3755, 0.6168, 0.0439], ["Ge", 0.6207, 0.3604, 0.0388], ["Ge", 0.8636, 0.1075, 0.036], ["Ge", 0.6243, 0.8659, 0.0424], ["Ge", 0.8731, 0.6134, 0.0465], ["Ge", 0.9818, 0.2614, 0.9994], ["Ge", 0.2494, 0.9674, 0.9983], ["Ge", 0.9895, 0.7492, 0.0052], ["Ge", 0.2645, 0.4533, 0.0128], ["Ge", 0.5218, 0.2162, 0.9883], ["Ge", 0.7678, 0.938, 0.9878], ["Ge", 0.4752, 0.764, 0.9995], ["Ge", 0.7756, 0.4694, 0.0], ["O", 0.1723, 0.491, 0.7498], ["Hf", 0.233, 0.8353, 0.8981], ["O", 0.4598, 0.3044, 0.7458], ["O", 0.2978, 0.6714, 0.9148], ["O", 0.8851, 0.3726, 0.9757], ["O", 0.1867, 0.9772, 0.9466], ["O", 0.7313, 0.0703, 0.7692], ["O", 0.4032, 0.9225, 0.9044], ["Hf", 0.9182, 0.0383, 0.6804], ["O", 0.1971, 0.7595, 0.5033], ["O", 0.7228, 0.0425, 0.5616], ["Hf", 0.2482, 0.7588, 0.786], ["O", 0.2411, 0.1958, 0.9042], ["Hf", 0.7767, 0.013, 0.5036], ["O", 0.5697, 0.2285, 0.6643], ["O", 0.7025, 0.9396, 0.9347], ["O", 0.298, 0.8158, 0.8422], ["Hf", 0.8706, 0.3161, 0.6954], ["Hf", 0.5385, 0.0321, 0.5543], ["Hf", 0.3402, 0.4706, 0.775], ["O", 0.6263, 0.5462, 0.6896], ["Hf", 0.977, 0.8073, 0.75], ["Hf", 0.1571, 0.728, 0.5624], ["O", 0.2496, 0.8179, 0.6042], ["O", 0.1982, 0.4548, 0.9616], ["O", 0.2892, 0.2914, 0.4911], ["O", 0.1904, 0.4026, 0.6671], ["O", 0.5741, 0.2051, 0.5824], ["O", 0.7368, 0.5362, 0.9513], ["O", 0.0764, 0.1159, 0.6734], ["O", 0.7197, 0.3073, 0.8985], ["Hf", 0.765, 0.6333, 0.7177], ["O", 0.7082, 0.4795, 0.8451], ["O", 0.342, 0.6509, 0.6622], ["O", 0.4382, 0.4175, 0.6442], ["O", 0.8909, 0.3123, 0.7964], ["O", 0.4668, 0.4618, 0.823], ["O", 0.5016, 0.0677, 0.7796], ["O", 0.3158, 0.3643, 0.58], ["Hf", 0.4186, 0.2461, 0.6131], ["Hf", 0.673, 0.8826, 0.6729], ["O", 0.9961, 0.7462, 0.5843], ["Hf", 0.4893, 0.6811, 0.7012], ["O", 0.4158, 0.5107, 0.4971], ["O", 0.6711, 0.5729, 0.774], ["O", 0.6385, 0.766, 0.7239], ["O", 0.638, 0.2783, 0.8071], ["Hf", 0.1864, 0.2233, 0.696], ["O", 0.8955, 0.1581, 0.7277], ["O", 0.8988, 0.3737, 0.4698], ["Hf", 0.0562, 0.515, 0.6939], ["Hf", 0.6424, 0.0232, 0.8208], ["O", 0.016, 0.5022, 0.816], ["O", 0.6178, 0.6378, 0.4711], ["Hf", 0.1343, 0.0327, 0.8142], ["O", 0.5737, 0.0492, 0.8799], ["O", 0.3022, 0.081, 0.8316], ["O", 0.124, 0.9607, 0.8729], ["O", 0.8985, 0.0936, 0.9281], ["Hf", 0.7371, 0.124, 0.9122], ["O", 0.8478, 0.2015, 0.6454], ["O", 0.8863, 0.8387, 0.9772], ["O", 0.947, 0.9997, 0.4928], ["Hf", 0.8988, 0.1306, 0.794], ["O", 0.0193, 0.1441, 0.8513], ["O", 0.7841, 0.0938, 0.8473], ["Hf", 0.3157, 0.3475, 0.9269], ["Hf", 0.0689, 0.1046, 0.9106], ["O", 0.8352, 0.9334, 0.6334], ["O", 0.7547, 0.1755, 0.4831], ["O", 0.4283, 0.5229, 0.7253], ["O", 0.304, 0.6051, 0.8124], ["Hf", 0.9786, 0.6523, 0.84], ["O", 0.4466, 0.2331, 0.8521], ["O", 0.6558, 0.152, 0.9686], ["Hf", 0.1317, 0.5758, 0.9212], ["O", 0.3512, 0.8523, 0.9859], ["O", 0.5686, 0.0265, 0.492], ["O", 0.1237, 0.622, 0.6476], ["O", 0.3902, 0.073, 0.5903], ["O", 0.2533, 0.3274, 0.7982], ["O", 0.3806, 0.8847, 0.4685], ["O", 0.5305, 0.9875, 0.7067], ["Hf", 0.5667, 0.8513, 0.9011], ["O", 0.9789, 0.5093, 0.8986], ["O", 0.816, 0.6533, 0.8692], ["O", 0.0828, 0.1777, 0.779], ["Hf", 0.1994, 0.7755, 0.6699], ["Hf", 0.7429, 0.4033, 0.7828], ["Hf", 0.4109, 0.9038, 0.6176], ["Hf", 0.5354, 0.3935, 0.6959], ["O", 0.464, 0.4402, 0.9048], ["O", 0.9806, 0.9673, 0.7851], ["O", 0.3681, 0.3518, 0.9901], ["O", 0.4775, 0.8732, 0.5626], ["O", 0.2451, 0.4656, 0.8842], ["O", 0.0798, 0.2192, 0.9605], ["O", 0.229, 0.9327, 0.771], ["Hf", 0.9219, 0.7777, 0.6397], ["Hf", 0.3897, 0.5767, 0.87], ["O", 0.8468, 0.4729, 0.7342], ["O", 0.7491, 0.8452, 0.4878], ["O", 0.6949, 0.3133, 0.7241], ["O", 0.7611, 0.7235, 0.6579], ["O", 0.1191, 0.4876, 0.4943], ["O", 0.2309, 0.571, 0.5708], ["Hf", 0.6943, 0.1318, 0.6227], ["O", 0.0474, 0.8736, 0.6684], ["O", 0.0907, 0.7177, 0.8839], ["O", 0.3923, 0.7819, 0.7434], ["O", 0.519, 0.7953, 0.6535], ["Hf", 0.2825, 0.5044, 0.6292], ["Hf", 0.3872, 0.0986, 0.889], ["Hf", 0.6146, 0.1353, 0.7271], ["O", 0.2956, 0.1329, 0.7391], ["O", 0.5869, 0.9883, 0.6235], ["Hf", 0.5728, 0.3547, 0.86], ["O", 0.9423, 0.6698, 0.703], ["O", 0.7227, 0.0601, 0.6842], ["O", 0.0779, 0.6698, 0.9706], ["Hf", 0.6897, 0.6731, 0.8263], ["O", 0.1316, 0.1284, 0.4647], ["O", 0.3078, 0.9201, 0.6758], ["Hf", 0.3691, 0.9673, 0.7312], ["Hf", 0.3807, 0.2017, 0.7921], ["O", 0.5448, 0.7508, 0.9504], ["O", 0.1485, 0.7408, 0.7288], ["O", 0.0389, 0.338, 0.7212], ["Hf", 0.8097, 0.4753, 0.9009], ["O", 0.3167, 0.1978, 0.6585], ["Hf", 0.0748, 0.3626, 0.7842], ["O", 0.6557, 0.8546, 0.8372], ["O", 0.9357, 0.442, 0.659], ["O", 0.5441, 0.6834, 0.8667], ["Hf", 0.2745, 0.4402, 0.5221], ["O", 0.0754, 0.7567, 0.8028], ["O", 0.4493, 0.2098, 0.9367], ["O", 0.8538, 0.7145, 0.786], ["O", 0.8559, 0.8935, 0.7147]]}, "structure_after_r2scan_melt": {"lattice_angstrom": [[11.361, 0.0, 0.0], [0.0, 11.361, 0.0], [0.0, 0.0, 31.883]], "sites_fractional": [["Ge", 0.023, 0.9893, 0.4417], ["Ge", 0.2315, 0.1933, 0.4472], ["Ge", 0.002, 0.451, 0.4584], ["Ge", 0.268, 0.7674, 0.4612], ["Ge", 0.4916, 0.975, 0.4493], ["Ge", 0.7739, 0.2763, 0.4483], ["Ge", 0.5102, 0.5017, 0.4449], ["Ge", 0.7051, 0.7241, 0.4496], ["Ge", 0.1301, 0.3589, 0.4065], ["Ge", 0.3858, 0.108, 0.4022], ["Ge", 0.1422, 0.8555, 0.4004], ["Ge", 0.3712, 0.6299, 0.4062], ["Ge", 0.6254, 0.3686, 0.4013], ["Ge", 0.8765, 0.1197, 0.4064], ["Ge", 0.6189, 0.8693, 0.4017], ["Ge", 0.8704, 0.6405, 0.4067], ["Ge", 0.9987, 0.2489, 0.3592], ["Ge", 0.2484, 0.9942, 0.3568], ["Ge", 0.9969, 0.7509, 0.3571], ["Ge", 0.252, 0.4993, 0.361], ["Ge", 0.497, 0.2471, 0.357], ["Ge", 0.7496, 0.9979, 0.3585], ["Ge", 0.4946, 0.7444, 0.357], ["Ge", 0.7542, 0.4996, 0.3591], ["Ge", 0.125, 0.125, 0.3118], ["Ge", 0.375, 0.375, 0.3118], ["Ge", 0.125, 0.625, 0.3118], ["Ge", 0.375, 0.875, 0.3118], ["Ge", 0.625, 0.125, 0.3118], ["Ge", 0.875, 0.375, 0.3118], ["Ge", 0.625, 0.625, 0.3118], ["Ge", 0.875, 0.875, 0.3118], ["Ge", 0.0, 0.0, 0.2672], ["Ge", 0.25, 0.25, 0.2672], ["Ge", 0.0, 0.5, 0.2672], ["Ge", 0.25, 0.75, 0.2672], ["Ge", 0.5, 0.0, 0.2672], ["Ge", 0.75, 0.25, 0.2672], ["Ge", 0.5, 0.5, 0.2672], ["Ge", 0.75, 0.75, 0.2672], ["Ge", 0.125, 0.375, 0.2227], ["Ge", 0.375, 0.125, 0.2227], ["Ge", 0.125, 0.875, 0.2227], ["Ge", 0.375, 0.625, 0.2227], ["Ge", 0.625, 0.375, 0.2227], ["Ge", 0.875, 0.125, 0.2227], ["Ge", 0.625, 0.875, 0.2227], ["Ge", 0.875, 0.625, 0.2227], ["Ge", 0.0, 0.25, 0.1782], ["Ge", 0.25, 0.0, 0.1782], ["Ge", 0.0, 0.75, 0.1782], ["Ge", 0.25, 0.5, 0.1782], ["Ge", 0.5, 0.25, 0.1782], ["Ge", 0.75, 0.0, 0.1782], ["Ge", 0.5, 0.75, 0.1782], ["Ge", 0.75, 0.5, 0.1782], ["Ge", 0.125, 0.125, 0.1336], ["Ge", 0.375, 0.375, 0.1336], ["Ge", 0.125, 0.625, 0.1336], ["Ge", 0.375, 0.875, 0.1336], ["Ge", 0.625, 0.125, 0.1336], ["Ge", 0.875, 0.375, 0.1336], ["Ge", 0.625, 0.625, 0.1336], ["Ge", 0.875, 0.875, 0.1336], ["Ge", 0.0075, 0.9936, 0.0855], ["Ge", 0.2436, 0.2549, 0.0866], ["Ge", 0.9946, 0.5128, 0.0887], ["Ge", 0.2558, 0.7387, 0.0897], ["Ge", 0.4979, 0.0083, 0.0853], ["Ge", 0.7577, 0.2453, 0.0835], ["Ge", 0.5166, 0.4874, 0.0877], ["Ge", 0.74, 0.7612, 0.0885], ["Ge", 0.1254, 0.3947, 0.0442], ["Ge", 0.3531, 0.1205, 0.0382], ["Ge", 0.1187, 0.8436, 0.0429], ["Ge", 0.3979, 0.6236, 0.048], ["Ge", 0.6097, 0.3428, 0.037], ["Ge", 0.8866, 0.1177, 0.036], ["Ge", 0.6371, 0.9016, 0.0388], ["Ge", 0.8552, 0.6305, 0.0435], ["Ge", 0.9993, 0.2812, 0.9961], ["Ge", 0.248, 0.9581, 0.9986], ["Ge", 0.9696, 0.7451, 0.991], ["Ge", 0.2824, 0.4971, 0.0012], ["Ge", 0.411, 0.2205, 0.9702], ["Ge", 0.7836, 0.9877, 0.976], ["Ge", 0.4842, 0.7802, 0.0036], ["Ge", 0.7599, 0.4719, 0.0009], ["O", 0.9706, 0.5473, 0.6218], ["Hf", 0.1622, 0.6295, 0.9048], ["O", 0.8597, 0.708, 0.6905], ["O", 0.685, 0.4785, 0.6886], ["O", 0.8897, 0.3933, 0.9759], ["O", 0.8359, 0.0072, 0.795], ["O", 0.3311, 0.0049, 0.7846], ["O", 0.9161, 0.9442, 0.866], ["Hf", 0.1576, 0.7684, 0.585], ["O", 0.338, 0.7395, 0.5756], ["O", 0.0535, 0.1317, 0.5635], ["Hf", 0.5492, 0.1081, 0.6595], ["O", 0.0894, 0.2556, 0.9534], ["Hf", 0.9105, 0.8006, 0.5278], ["O", 0.0425, 0.6797, 0.5467], ["O", 0.6761, 0.8445, 0.896], ["O", 0.9087, 0.195, 0.7243], ["Hf", 0.0189, 0.8159, 0.6922], ["Hf", 0.6477, 0.9794, 0.549], ["Hf", 0.5063, 0.086, 0.783], ["O", 0.7442, 0.6718, 0.6227], ["Hf", 0.1246, 0.4968, 0.661], ["Hf", 0.3807, 0.576, 0.5946], ["O", 0.1601, 0.3392, 0.6403], ["O", 0.3374, 0.3707, 0.9699], ["O", 0.0201, 0.8992, 0.5653], ["O", 0.3027, 0.1832, 0.5755], ["O", 0.7303, 0.7968, 0.4983], ["O", 0.7414, 0.5456, 0.9506], ["O", 0.4708, 0.4616, 0.801], ["O", 0.088, 0.676, 0.722], ["Hf", 0.8305, 0.5571, 0.663], ["O", 0.2862, 0.7085, 0.8668], ["O", 0.9601, 0.8999, 0.4807], ["O", 0.7793, 0.8675, 0.569], ["O", 0.1115, 0.7976, 0.9086], ["O", 0.0883, 0.0767, 0.7785], ["O", 0.7566, 0.3756, 0.7678], ["O", 0.3335, 0.431, 0.5676], ["Hf", 0.4185, 0.8924, 0.6041], ["Hf", 0.9438, 0.0264, 0.601], ["O", 0.5682, 0.8077, 0.6365], ["Hf", 0.6108, 0.4664, 0.7582], ["O", 0.5606, 0.2716, 0.5559], ["O", 0.3521, 0.8188, 0.6594], ["O", 0.8129, 0.6351, 0.8816], ["O", 0.7274, 0.7882, 0.8162], ["Hf", 0.4028, 0.3109, 0.5344], ["O", 0.0381, 0.0918, 0.6482], ["O", 0.8548, 0.4089, 0.4465], ["Hf", 0.2612, 0.1993, 0.6394], ["Hf", 0.5849, 0.7588, 0.774], ["O", 0.1646, 0.2785, 0.8576], ["O", 0.4488, 0.4094, 0.4849], ["Hf", 0.3187, 0.8572, 0.8302], ["O", 0.8884, 0.9043, 0.6455], ["O", 0.9506, 0.7679, 0.7947], ["O", 0.4692, 0.078, 0.719], ["O", 0.991, 0.639, 0.9495], ["Hf", 0.7298, 0.9417, 0.8471], ["O", 0.1646, 0.8205, 0.7998], ["O", 0.4387, 0.735, 0.8104], ["O", 0.13, 0.0833, 0.4707], ["Hf", 0.006, 0.9386, 0.8088], ["O", 0.583, 0.9354, 0.7944], ["O", 0.2412, 0.48, 0.7073], ["Hf", 0.2136, 0.3352, 0.9152], ["Hf", 0.8988, 0.5106, 0.918], ["O", 0.0292, 0.3123, 0.7908], ["O", 0.9851, 0.6019, 0.4431], ["O", 0.6943, 0.0085, 0.6845], ["O", 0.4081, 0.1653, 0.833], ["Hf", 0.3942, 0.5733, 0.8449], ["O", 0.156, 0.9251, 0.7104], ["O", 0.5366, 0.1674, 0.946], ["Hf", 0.6489, 0.6812, 0.9134], ["O", 0.3302, 0.195, 0.9207], ["O", 0.7627, 0.2487, 0.5016], ["O", 0.9598, 0.4571, 0.6947], ["O", 0.2086, 0.5964, 0.6172], ["O", 0.2766, 0.2736, 0.7724], ["O", 0.3671, 0.8959, 0.4695], ["O", 0.5546, 0.0323, 0.5993], ["Hf", 0.8371, 0.6487, 0.819], ["O", 0.9096, 0.878, 0.9668], ["O", 0.1386, 0.0035, 0.8544], ["O", 0.9543, 0.5298, 0.7862], ["Hf", 0.1012, 0.6604, 0.7834], ["Hf", 0.9181, 0.3703, 0.7493], ["Hf", 0.7371, 0.8307, 0.6622], ["Hf", 0.4845, 0.7195, 0.6867], ["O", 0.5082, 0.6093, 0.737], ["O", 0.2429, 0.5392, 0.7954], ["O", 0.5533, 0.708, 0.9628], ["O", 0.2282, 0.1351, 0.6977], ["O", 0.166, 0.0061, 0.9552], ["O", 0.2891, 0.4798, 0.8838], ["O", 0.4362, 0.8329, 0.7327], ["Hf", 0.9405, 0.5237, 0.56], ["Hf", 0.2226, 0.1534, 0.8123], ["O", 0.8201, 0.634, 0.5394], ["O", 0.0128, 0.4347, 0.5128], ["O", 0.5478, 0.8396, 0.5565], ["O", 0.9401, 0.954, 0.7255], ["O", 0.285, 0.2131, 0.4991], ["O", 0.571, 0.0251, 0.4944], ["Hf", 0.7295, 0.2686, 0.5608], ["O", 0.1002, 0.7981, 0.6393], ["O", 0.3963, 0.9527, 0.8757], ["O", 0.8904, 0.4165, 0.8647], ["O", 0.6058, 0.6115, 0.4671], ["Hf", 0.6669, 0.7001, 0.5653], ["Hf", 0.0605, 0.9518, 0.9081], ["Hf", 0.0636, 0.0865, 0.7115], ["O", 0.0605, 0.6038, 0.8492], ["O", 0.7895, 0.1053, 0.5769], ["Hf", 0.4728, 0.1, 0.8869], ["O", 0.5426, 0.5852, 0.5686], ["O", 0.6485, 0.7751, 0.7135], ["O", 0.541, 0.6008, 0.8771], ["Hf", 0.0443, 0.4221, 0.8392], ["O", 0.2549, 0.9389, 0.573], ["O", 0.4579, 0.5525, 0.6507], ["Hf", 0.3307, 0.9595, 0.7065], ["Hf", 0.5378, 0.3929, 0.6653], ["O", 0.6943, 0.6039, 0.7835], ["O", 0.4853, 0.3714, 0.7228], ["O", 0.6432, 0.2541, 0.6482], ["Hf", 0.7904, 0.0697, 0.7386], ["O", 0.4191, 0.2625, 0.6504], ["Hf", 0.3305, 0.427, 0.7557], ["O", 0.2323, 0.5884, 0.9614], ["O", 0.8091, 0.4104, 0.5796], ["O", 0.371, 0.87, 0.9809], ["Hf", 0.1953, 0.0815, 0.5409], ["O", 0.0754, 0.4581, 0.9098], ["O", 0.6246, 0.0803, 0.8572], ["O", 0.6555, 0.154, 0.7609], ["O", 0.3781, 0.0307, 0.6469]]}, "structure_after_r2scan": {"lattice_angstrom": [[11.361, 0.0, 0.0], [0.0, 11.361, 0.0], [0.0, 0.0, 31.883]], "sites_fractional": [["Ge", 0.0198, 0.9879, 0.4436], ["Ge", 0.227, 0.1945, 0.4476], ["Ge", 0.9969, 0.4479, 0.462], ["Ge", 0.2709, 0.7728, 0.4653], ["Ge", 0.4932, 0.9794, 0.4506], ["Ge", 0.7601, 0.2711, 0.4566], ["Ge", 0.5033, 0.5076, 0.4466], ["Ge", 0.7036, 0.7245, 0.4507], ["Ge", 0.1257, 0.3569, 0.4083], ["Ge", 0.381, 0.1118, 0.4031], ["Ge", 0.1454, 0.8568, 0.4011], ["Ge", 0.3625, 0.6346, 0.4052], ["Ge", 0.6232, 0.3707, 0.4029], ["Ge", 0.8708, 0.1208, 0.4077], ["Ge", 0.6163, 0.8667, 0.4021], ["Ge", 0.869, 0.6394, 0.4073], ["Ge", 0.9946, 0.2451, 0.3599], ["Ge", 0.2506, 0.9959, 0.3569], ["Ge", 0.9992, 0.7524, 0.3581], ["Ge", 0.2482, 0.4969, 0.3612], ["Ge", 0.498, 0.2482, 0.3584], ["Ge", 0.7474, 0.9971, 0.3599], ["Ge", 0.492, 0.7447, 0.3571], ["Ge", 0.7527, 0.4997, 0.36], ["Ge", 0.125, 0.125, 0.3118], ["Ge", 0.375, 0.375, 0.3118], ["Ge", 0.125, 0.625, 0.3118], ["Ge", 0.375, 0.875, 0.3118], ["Ge", 0.625, 0.125, 0.3118], ["Ge", 0.875, 0.375, 0.3118], ["Ge", 0.625, 0.625, 0.3118], ["Ge", 0.875, 0.875, 0.3118], ["Ge", 0.0, 0.0, 0.2672], ["Ge", 0.25, 0.25, 0.2672], ["Ge", 0.0, 0.5, 0.2672], ["Ge", 0.25, 0.75, 0.2672], ["Ge", 0.5, 0.0, 0.2672], ["Ge", 0.75, 0.25, 0.2672], ["Ge", 0.5, 0.5, 0.2672], ["Ge", 0.75, 0.75, 0.2672], ["Ge", 0.125, 0.375, 0.2227], ["Ge", 0.375, 0.125, 0.2227], ["Ge", 0.125, 0.875, 0.2227], ["Ge", 0.375, 0.625, 0.2227], ["Ge", 0.625, 0.375, 0.2227], ["Ge", 0.875, 0.125, 0.2227], ["Ge", 0.625, 0.875, 0.2227], ["Ge", 0.875, 0.625, 0.2227], ["Ge", 0.0, 0.25, 0.1782], ["Ge", 0.25, 0.0, 0.1782], ["Ge", 0.0, 0.75, 0.1782], ["Ge", 0.25, 0.5, 0.1782], ["Ge", 0.5, 0.25, 0.1782], ["Ge", 0.75, 0.0, 0.1782], ["Ge", 0.5, 0.75, 0.1782], ["Ge", 0.75, 0.5, 0.1782], ["Ge", 0.125, 0.125, 0.1336], ["Ge", 0.375, 0.375, 0.1336], ["Ge", 0.125, 0.625, 0.1336], ["Ge", 0.375, 0.875, 0.1336], ["Ge", 0.625, 0.125, 0.1336], ["Ge", 0.875, 0.375, 0.1336], ["Ge", 0.625, 0.625, 0.1336], ["Ge", 0.875, 0.875, 0.1336], ["Ge", 0.0012, 0.9991, 0.0852], ["Ge", 0.2453, 0.2544, 0.0872], ["Ge", 0.9944, 0.5103, 0.0888], ["Ge", 0.2508, 0.7432, 0.0893], ["Ge", 0.502, 0.0096, 0.085], ["Ge", 0.7508, 0.2494, 0.0847], ["Ge", 0.5134, 0.4911, 0.0881], ["Ge", 0.742, 0.7576, 0.0882], ["Ge", 0.1266, 0.3934, 0.0449], ["Ge", 0.3607, 0.1274, 0.0381], ["Ge", 0.1184, 0.8524, 0.0421], ["Ge", 0.3941, 0.6304, 0.048], ["Ge", 0.6037, 0.3473, 0.0358], ["Ge", 0.8762, 0.1227, 0.0364], ["Ge", 0.6429, 0.8993, 0.0397], ["Ge", 0.8625, 0.6312, 0.0425], ["Ge", 0.9968, 0.2873, 0.9964], ["Ge", 0.2535, 0.9681, 0.001], ["Ge", 0.9755, 0.7512, 0.99], ["Ge", 0.2776, 0.5016, 0.0037], ["Ge", 0.4188, 0.2349, 0.9708], ["Ge", 0.7809, 0.9904, 0.9791], ["Ge", 0.4841, 0.7873, 0.0049], ["Ge", 0.7565, 0.478, 0.002], ["O", 0.9614, 0.5613, 0.6248], ["Hf", 0.1588, 0.6381, 0.9075], ["O", 0.8419, 0.7245, 0.693], ["O", 0.6787, 0.4928, 0.6914], ["O", 0.8837, 0.3966, 0.9749], ["O", 0.8328, 0.0231, 0.8024], ["O", 0.3218, 0.0275, 0.784], ["O", 0.9158, 0.9636, 0.8735], ["Hf", 0.146, 0.782, 0.5884], ["O", 0.3285, 0.7566, 0.5776], ["O", 0.0334, 0.136, 0.5658], ["Hf", 0.5383, 0.1249, 0.6598], ["O", 0.0902, 0.2701, 0.9528], ["Hf", 0.9028, 0.8067, 0.5309], ["O", 0.0344, 0.6884, 0.55], ["O", 0.6922, 0.8549, 0.9047], ["O", 0.8902, 0.2047, 0.7316], ["Hf", 0.998, 0.8299, 0.6941], ["Hf", 0.6405, 0.9968, 0.5505], ["Hf", 0.5022, 0.1048, 0.7802], ["O", 0.7252, 0.6852, 0.6239], ["Hf", 0.114, 0.5202, 0.6643], ["Hf", 0.3684, 0.5919, 0.5935], ["O", 0.1532, 0.3617, 0.6459], ["O", 0.3402, 0.3831, 0.9697], ["O", 0.0067, 0.9037, 0.5697], ["O", 0.2789, 0.2048, 0.5792], ["O", 0.7271, 0.7977, 0.499], ["O", 0.7339, 0.5476, 0.9507], ["O", 0.47, 0.4869, 0.8025], ["O", 0.066, 0.6907, 0.7248], ["Hf", 0.8209, 0.5745, 0.6648], ["O", 0.2745, 0.7312, 0.8688], ["O", 0.9548, 0.8992, 0.4818], ["O", 0.7725, 0.8852, 0.5679], ["O", 0.1142, 0.8045, 0.9231], ["O", 0.0841, 0.0943, 0.7823], ["O", 0.7514, 0.4051, 0.7746], ["O", 0.3136, 0.455, 0.5631], ["Hf", 0.4057, 0.9073, 0.6054], ["Hf", 0.9253, 0.0348, 0.6042], ["O", 0.5456, 0.8244, 0.6382], ["Hf", 0.6063, 0.4869, 0.7595], ["O", 0.5392, 0.3001, 0.5609], ["O", 0.3294, 0.8358, 0.6595], ["O", 0.8029, 0.6295, 0.879], ["O", 0.7026, 0.8091, 0.822], ["Hf", 0.3866, 0.3265, 0.5353], ["O", 0.0107, 0.1064, 0.6522], ["O", 0.854, 0.3952, 0.4502], ["Hf", 0.253, 0.2209, 0.644], ["Hf", 0.5691, 0.7881, 0.7743], ["O", 0.1673, 0.2944, 0.8568], ["O", 0.4368, 0.4171, 0.4843], ["Hf", 0.2976, 0.884, 0.8341], ["O", 0.8714, 0.912, 0.6471], ["O", 0.9381, 0.7849, 0.8032], ["O", 0.4551, 0.099, 0.7182], ["O", 0.9819, 0.6442, 0.948], ["Hf", 0.7366, 0.954, 0.8554], ["O", 0.151, 0.8403, 0.7976], ["O", 0.4306, 0.7707, 0.8134], ["O", 0.1256, 0.0832, 0.4727], ["Hf", 0.0062, 0.9572, 0.8143], ["O", 0.608, 0.9641, 0.7724], ["O", 0.2431, 0.5222, 0.7051], ["Hf", 0.2141, 0.3495, 0.9161], ["Hf", 0.892, 0.5087, 0.9188], ["O", 0.0395, 0.3347, 0.788], ["O", 0.979, 0.5966, 0.4453], ["O", 0.6745, 0.0228, 0.6843], ["O", 0.4032, 0.1927, 0.8302], ["Hf", 0.3885, 0.6023, 0.8457], ["O", 0.136, 0.9409, 0.7112], ["O", 0.5395, 0.1865, 0.9406], ["Hf", 0.6503, 0.6888, 0.9148], ["O", 0.3275, 0.2094, 0.9216], ["O", 0.7403, 0.2524, 0.5105], ["O", 0.9461, 0.4726, 0.6989], ["O", 0.1965, 0.6103, 0.6176], ["O", 0.2786, 0.3144, 0.7682], ["O", 0.3777, 0.8896, 0.4708], ["O", 0.5401, 0.0483, 0.5999], ["Hf", 0.8191, 0.6637, 0.8177], ["O", 0.9178, 0.8894, 0.9679], ["O", 0.1401, 0.9847, 0.8596], ["O", 0.9448, 0.546, 0.7899], ["Hf", 0.0909, 0.6772, 0.7865], ["Hf", 0.9074, 0.3804, 0.7516], ["Hf", 0.7154, 0.8425, 0.6632], ["Hf", 0.4586, 0.734, 0.688], ["O", 0.474, 0.6203, 0.7374], ["O", 0.2438, 0.5789, 0.7942], ["O", 0.5497, 0.7116, 0.9637], ["O", 0.2108, 0.1494, 0.7004], ["O", 0.1661, 0.0234, 0.9595], ["O", 0.2883, 0.5015, 0.8853], ["O", 0.4159, 0.8505, 0.7335], ["Hf", 0.9333, 0.5305, 0.5633], ["Hf", 0.2244, 0.1952, 0.8054], ["O", 0.8137, 0.6427, 0.544], ["O", 0.0121, 0.4437, 0.5165], ["O", 0.5399, 0.8561, 0.5575], ["O", 0.9164, 0.9685, 0.7276], ["O", 0.2796, 0.215, 0.4999], ["O", 0.5691, 0.0386, 0.4946], ["Hf", 0.7071, 0.2814, 0.5736], ["O", 0.0805, 0.8006, 0.6424], ["O", 0.3847, 0.9744, 0.8767], ["O", 0.891, 0.408, 0.8672], ["O", 0.6056, 0.6104, 0.4691], ["Hf", 0.654, 0.7141, 0.5649], ["Hf", 0.0597, 0.9566, 0.9164], ["Hf", 0.0407, 0.0999, 0.7147], ["O", 0.0652, 0.6138, 0.8508], ["O", 0.7707, 0.115, 0.5823], ["Hf", 0.4625, 0.1225, 0.8845], ["O", 0.5306, 0.6005, 0.5667], ["O", 0.6235, 0.7789, 0.7119], ["O", 0.5346, 0.6255, 0.8768], ["Hf", 0.0405, 0.4343, 0.8407], ["O", 0.2417, 0.9561, 0.5739], ["O", 0.4509, 0.5655, 0.6492], ["Hf", 0.3118, 0.9789, 0.7082], ["Hf", 0.5335, 0.4119, 0.6653], ["O", 0.6821, 0.6369, 0.7783], ["O", 0.4863, 0.3919, 0.7234], ["O", 0.6347, 0.2733, 0.6406], ["Hf", 0.7631, 0.0709, 0.7461], ["O", 0.4121, 0.2812, 0.6536], ["Hf", 0.3355, 0.4751, 0.7537], ["O", 0.2213, 0.5903, 0.9641], ["O", 0.8041, 0.42, 0.5838], ["O", 0.3732, 0.88, 0.9817], ["Hf", 0.1815, 0.0982, 0.5433], ["O", 0.0721, 0.4665, 0.9089], ["O", 0.6066, 0.0731, 0.8517], ["O", 0.6427, 0.1894, 0.7607], ["O", 0.3656, 0.05, 0.6479]]}, "definitions": "The barrier for holes is the channel's valence edge less the insulator's, and that for electrons is the insulator's conduction edge less the channel's. By our own rule, the glass's valence edge passes over one filled level for every 20 anions, which in oxides usually puts it 0.2 to 0.7 eV under the highest, and with nitrogen can put it further. Its conduction edge passes over up to as many empty levels that are spread over fewer than ten atoms.", "run_times": ["r²SCAN and HSE06 on the channel's crystal in our DFT code (8 atoms): 44 s on 16 vCPUs (Intel Xeon).", "melt, quench and vibrations of the glass with PET-MAD, 6 runs (99 atoms): 858 to 1,550 s each on 4 vCPUs (AMD EPYC, Intel Xeon).", "r²SCAN relaxation of the glass in our DFT code, 6 runs (99 atoms): 121 to 575 s each on 16 vCPUs (AMD EPYC, Intel Xeon).", "levels of the glass in our DFT code, once with HSE06 and twice with dielectric-dependent PBE0, 6 runs (99 atoms): 457 to 883 s each on 16 vCPUs (AMD EPYC, Intel Xeon).", "melt and quench of the insulator on the channel with PET-MAD, 10 runs (227 atoms): 602 to 954 s each on 16 vCPUs (AMD EPYC, Intel Xeon).", "r²SCAN dynamics of the stack in our DFT code, 390 runs (227 atoms): 881 to 5,518 s each on 16 vCPUs (AMD EPYC, Intel Xeon).", "r²SCAN relaxation of the stack in our DFT code, 20 runs (227 atoms): 292 to 888 s each on 16 vCPUs (AMD EPYC, Intel Xeon)."]}